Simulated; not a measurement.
{"formula": "CsYCoS3", "space_group": "Cmcm", "property": "band gap", "method": {"name": "HSE06, without phonons or spin–orbit coupling", "program": "dft", "known_error": "In our tests on 44 magnetic insulators of 3d metals, HSE06 missed the measured gap, mostly an edge of absorption, by 0.7 eV on average, and was usually too wide."}, "notes": ["Whether the gap is direct is judged in the zone of the magnetic cell, which is twice as large as the crystal's primitive cell and folds its bands.", "HSE06 can open a false gap in a magnetic chalcogenide, pnictide or intermetallic compound of V, Cr, Fe, Co or Ni that is really a metal, or make a real gap far too wide: in one of our tests three times the measured one.", "Excitations within a partly filled d shell can absorb light far below this gap.", "The remaining notes are on the crystal's structure and ground state.", "r²SCAN+rVV10 can choose the wrong magnetic order, or give one to a crystal that really has none."], "values": {"band_gap_eV": 2.5, "gap_type": "indirect", "least_direct_gap_eV": 2.57}, "structure": {"cell": {"a": 3.955, "b": 15.238, "c": 10.478}, "sites": [["Cs", "4c", 0, 0.2617, 0.25], ["Y", "4a", 0, 0, 0], ["Co", "4c", 0, 0.5358, 0.25], ["S", "4c", 0, 0.951, 0.25], ["S", "8f", 0, 0.385, 0.5655]], "relaxed_in": "r²SCAN+rVV10", "starting_structure": "a calculated one from the Alexandria database"}, "ground_state": {"method": "r²SCAN+rVV10", "program": "dft", "energy_above_hull_meV_per_atom": 0, "band_gap_eV": 1.03, "magnetic_order": "antiferromagnetic"}, "run_times": {"this_property": ["HSE06 single point with band energies (24 atoms, 12 k-points, bands at 8 k-points, spin-polarised): 97 s on 32 vCPUs (Intel Xeon)."]}}